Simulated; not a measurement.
{"formula": "AgIn2", "space_group": "I4_1/amd", "property": "Bader charges", "method": {"name": "r²SCAN, with Bader's analysis of the density", "program": "our DFT code", "known_error": "In our tests on over 100 crystals, our DFT code's and VASP's mean charges of an element differed by 0.01 e in the median, and by about 0.3 e at most, in perchlorates, where our DFT code's match a calculation with all the electrons."}, "notes": ["A Bader charge is not an oxidation state: in a salt it's usually smaller, and in an alloy it also counts how the atoms share the space.", "Our own script averages the atoms' charges, and gives any maximum of the density on a bond between two like atoms of a non-metal or metalloid to those atoms.", "Electrons between the atoms, as in an electride, count as an atom's unless the density has a maximum there."], "caution": "The crystal's structure or ground state is in some doubt; see the notes after the results.", "values": {"mean_charges_e": {"Ag": -0.29, "In": 0.15}, "mean_basin_volumes_Å3": {"Ag": 20.2, "In": 23.7}}, "structure": {"origin_choice": 2, "cell": {"a": 3.192, "c": 26.499}, "sites": [["Ag", "4a", 0, 0.75, 0.125], ["In", "8e", 0, 0.25, 0.3007]], "relaxed_in": "r²SCAN", "starting_structure": "a calculated one from the Alexandria database"}, "ground_state": {"method": "r²SCAN", "program": "our DFT code", "energy_above_hull_meV_per_atom": 43, "magnetic_order": "none"}, "repeats": [{"of": "Bader's analysis", "report": ["The program critic2 divided VASP's r²SCAN density of our DFT code's structure among the atoms by Bader's method.", "Bader charges, in e, as each element's mean: Ag −0.29 and In +0.14."]}], "notes_on_the_results": {"notes": ["The remaining notes are on the crystal's structure and ground state.", "The crystal lies 43 meV per atom above another structure of this formula, one built by analogy with a form of AuIn₂, in space group Fm-3m.", "Another structure of this formula, a measured one (COD 1509415) in space group I4/mcm, lies 24 meV per atom below the crystal."]}, "run_times": {"this_property": ["Our DFT code, r²SCAN single point with Bader charges (6 atoms, 648 k-points): 30 s on 4 vCPUs (Intel Xeon)."]}}